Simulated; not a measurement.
{"formula": "Y2Pt3AuGe4", "space_group": "P-4m2", "property": "plasma frequency and Fermi velocity", "method": {"name": "r²SCAN", "program": "The DFT code and BoltzTraP2 26.3.1", "known_error": "In our tests on 28 metals, its plasma frequencies missed the measured ones by 13% in the median and were mostly too high, most of all in the magnets Fe and FeSn, at 1.7 and 2.6 times the measured."}, "notes": ["BoltzTraP2 interpolated the bands from 276 irreducible k-points. The sums over the Fermi surface are at 300 K, without spin–orbit coupling. The plasma frequency is Drude's, unscreened. All electrons are taken to have one mean free path λ, which isn't calculated. Correlations that make electrons heavier are left out."], "values": {"plasma_frequency_eV": 5.2, "rms_fermi_velocity_1e5_m_per_s": 6.98, "resistivity_times_mean_free_path_1e-16_ohm_m2": 13.3, "lowest_plasma_frequency_eV": 4.27, "highest_plasma_frequency_eV": 5.61, "resistivity_times_mean_free_path_along_best_axis_1e-16_ohm_m2": 11.4, "resistivity_times_mean_free_path_along_worst_axis_1e-16_ohm_m2": 19.6}, "structure": {"cell": {"a": 4.308, "c": 10.101}, "sites": [["Y", "2g", 0, 0.5, 0.2505], ["Pt", "1a", 0, 0, 0], ["Pt", "2g", 0, 0.5, 0.6227], ["Au", "1b", 0.5, 0.5, 0], ["Ge", "1c", 0.5, 0.5, 0.5], ["Ge", "1d", 0, 0, 0.5], ["Ge", "2g", 0, 0.5, 0.8617]], "relaxed_in": "r²SCAN", "starting_structure": "a calculated one from the Alexandria database"}, "ground_state": {"method": "r²SCAN", "program": "dft", "energy_above_hull_meV_per_atom": 21, "magnetic_order": "none"}, "notes_on_the_results": {"notes": ["The plasma frequency is 5.61 eV in the ab plane and 4.27 along c, with a root mean square of 5.20. On their own k-mesh, these sums have 0.40 states per eV and atom at the Fermi level.", "The resistivity times λ is 11.4 × 10⁻¹⁶ Ω m² in the ab plane and 19.6 along c, with a harmonic mean of 13.3."]}, "run_times": {"this_property": ["r²SCAN single point with band energies (10 atoms, 256 k-points, bands at 50 k-points): 28 s on 4 vCPUs (AMD EPYC).", "r²SCAN single point with band energies, 4 runs (10 atoms, 256 k-points): from 14 s (bands at 126 k-points) to 34 s (bands at 320 k-points) on 16 vCPUs (AMD EPYC), summing to 95 s.", "BoltzTraP2, band interpolation and Boltzmann transport, 3 runs (10 atoms, 6 bands): from 6 s (126 irreducible k-points) to 7 s (50 irreducible k-points) on 4 vCPUs (AMD EPYC), summing to 19 s.", "Together these used 28 vCPU-minutes."]}}